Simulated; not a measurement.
{"formula": "Sr2InTaO6", "space_group": "C2/m", "property": "dielectric response", "method": {"name": "r²SCAN perturbation theory, at 0 K", "program": "dft", "known_error": "In our tests against measurements, in r²SCAN, electronic permittivities under 5, in transition metals' compounds, were typically 10% off (4 crystals), and static ones from 20 to 40 were 16% off (20, mostly measured at room temperature)."}, "notes": ["The indices and the reflectance, at normal incidence, hold well below the gap and above the vibrations, and the polarisability is by Clausius and Mossotti's relation. A single permittivity is a mean over directions, and the single index and the reflectance follow from the mean electronic permittivity. The principal indices are listed lowest first, and the birefringence is their spread.", "Tensors have x along a and y in the plane of a and b, and a Born tensor is that of the atom at its site's listed position, with a row for each direction of the field. An element's sites are numbered in the structure's order.", "The listed frequencies are harmonic, at Γ and transverse, with each degenerate set given once. Stability away from Γ wasn't calculated.", "The values leave out spin–orbit coupling.", "The remaining notes are on the crystal's structure and ground state.", "In a wide-gap oxide of Ti, V, Nb, Ta, Mo or W, the gap in r²SCAN is typically 0 to 15% below the measured edge of absorption, by our tests."], "values": {"static_permittivity": 24.5, "electronic_permittivity": 4.11, "ionic_permittivity": 20.3, "refractive_index": 2.03, "principal_refractive_indices": [2.021, 2.025, 2.038], "birefringence": 0.017, "reflectance_below_the_gap": 0.115, "electronic_polarisability_Å3_per_formula_unit": 16.3, "static_permittivity_tensor": [[22.7, 0, 1.9], [0, 32.4, 0], [1.9, 0, 18.3]], "electronic_permittivity_tensor": [[4.11, 0, -0.02], [0, 4.09, 0], [-0.02, 0, 4.14]], "born_charges_e": [{"site": "Sr", "mean": 2.51, "tensor": [[2.49, 0, -0.03], [0, 2.5, 0], [-0.15, 0, 2.54]]}, {"site": "In", "mean": 3.93, "tensor": [[3.9, 0, -0.32], [0, 3.89, 0], [0.34, 0, 4.0]]}, {"site": "Ta", "mean": 6.49, "tensor": [[6.62, 0, 0.25], [0, 6.39, 0], [-0.29, 0, 6.45]]}, {"site": "O1", "mean": -2.58, "tensor": [[-2.96, 0, -1.09], [0, -1.74, 0], [-1.04, 0, -3.03]]}, {"site": "O2", "mean": -2.57, "tensor": [[-2.4, 0.76, 0.58], [0.83, -2.95, -0.76], [0.58, -0.77, -2.37]]}], "infrared_active_frequencies_cm-1": [103, 133, 156, 195, 204, 217, 222, 256, 260, 271, 280, 323, 579, 581, 607], "permittivity_that_each_adds": [5.54, 1.88, 0.47, 1.05, 2.39, 0.59, 1.22, 0.78, 0.97, 1.37, 2.05, 0.69, 0.46, 0.5, 0.39], "other_optical_frequencies_cm-1": [73, 79, 133, 137, 148, 240, 393, 406, 428, 568, 574, 823], "highest_polar_longitudinal_frequency_cm-1": 742}, "structure": {"cell": {"a": 9.923, "b": 5.746, "c": 5.785, "beta": 125.39}, "sites": [["Sr", "4i", 0.2495, 0, 0.7412], ["In", "2a", 0, 0, 0], ["Ta", "2d", 0, 0.5, 0.5], ["O", "4i", 0.261, 0, 0.1848], ["O", "8j", 0.0415, 0.2585, 0.3029]], "relaxed_in": "r²SCAN", "starting_structure": "a calculated one from the Materials Project"}, "ground_state": {"method": "r²SCAN", "program": "dft", "energy_above_hull_meV_per_atom": 0, "magnetic_order": "none"}, "notes_on_the_results": {"notes": ["Of the 20.3 that the ions add to the mean permittivity, 5.54 comes from the vibration at 103 cm⁻¹ (kinetic energy 58% Sr and 30% O), 2.39 from that at 204 cm⁻¹ (54% In, 35% O and 11% Ta) and 2.05 from that at 280 cm⁻¹ (68% O and 23% Ta). The polar vibrations' mean frequency, weighted by what each adds and taken over inverse squares, is 154 cm⁻¹.", "The lowest optical vibration's kinetic energy is 69% O and 31% Sr, and the highest one's 100% O.", "The structure's symmetry forbids piezoelectricity."]}, "run_times": {"this_property": ["r²SCAN DFPT Γ-point phonons, permittivity and Born charges with their ground state (10 atoms, 4×4×4 k-mesh, 4×4×4 k-mesh for the density and further k-points of its own for the field's response): 16 s on 16 vCPUs (AMD EPYC)."]}}